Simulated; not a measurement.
{"film": "amorphous In–Ga oxide (In:Ga = 1:1)", "defect": "one added H", "method": "Plane-wave PAW DFT in VASP 6.6.1, with the potentials In_d, Ga_d_GW, Zn, O and H, at 450 eV, in a periodic amorphous cell of about 72 metal atoms, made self-consistent at the one k-point (¼, ¼, ¼). Each run begins with a rough one in PBEsol, which in a charged cell gives a BRMIX warning, as it starts from neutral atoms. Every run is a single point at a structure that r²SCAN relaxed in our DFT code, in a cell that a learned potential had quenched. A defect's structure is a minimum from a search about one site. It needn't be the lowest there, nor its charge the stable one. The cell has one defect for about 100 O, and a uniform background cancels any charge. Its O are matched to the perfect film's by the least movement, which also names any vacant site, and a distance from the defect is from the nearest of that site and its H. The O K edge is the absorption of X-rays by one O's 1s electron, in the dipole approximation, as the mean of three polarisations. The cell is made self-consistent, without spin, with a whole 1s electron or half of one taken from that O and from the cell, in the meta-GGA r²SCAN or LAK. With that density held, the empty levels are found at four special k-points. A line's energy is its level, plus the cost in total energy of the whole hole in the same functional, plus one constant for each method, which puts crystalline ZnO's highest peak at 537.6 eV, the median of seven published spectra, which span 1.1 eV. Lines are Gaussians, 1 eV wide at half height, and there are no vibrations or excitations of a second electron. Everything is for 528 to 548 eV. The edge is where the cross-section first reaches 0.25 Mb, the mean energy is weighted by it, and a peak is a maximum that stands out by 3% of the highest. An initial-state shift is the depth of r²SCAN's 1s level with no hole, less the mean in the perfect cell. For that, the levels of the half of the atoms that lie furthest from the defect are aligned with the perfect cell's. The O is the hydroxyl's, or at a vacancy the one within 4 Å whose level the vacancy changes most, up or down. It's compared with the O at the same site of the perfect film. A film's spectrum would be the mean over all its O. The initial-state shifts aren't corrected for the charged defect's periodic images or background. In, Ga and Zn count as bonded to O within 2.65, 2.35 and 2.5 Å, and to H within 2.45, 2.2 and 2.25, and H to O within 1.3.", "film's_making": "The film is modelled by 8 cubic, periodic and stoichiometric cells of 180 atoms, with no surface and no hydrogen of their own. A learned potential cooled each from a melt, at 10 K/ps from 1,900 to 700 K, at no pressure. r²SCAN relaxed the cells to zero pressure, though a cube keeps a shear stress of about 1 GPa, and aged them: it put a vacancy (neutral, and +2) or a proton at each O, or a hydride beside each metal atom, relaxed, undid that and relaxed again, and kept any form that was over 0.04 eV lower with no O–O or metal–metal bond. A wider search can still find lower ones. A sputtered or ALD film isn't made so, and its structure may differ.", "known_errors": "At three sites in r²SCAN with a whole hole, a 3×3×3 mesh in place of the four k-points changed the cross-section by 1% on average, and moved the edge and peaks by at most 0.1 eV, though a faint peak can come or go. No larger cell was tried, and no second code has repeated a spectrum.", "lab_check": "Six measured peaks of crystalline β-Ga₂O₃, In₂O₃ and Mg(OH)₂ were compared with our nearest ones. On the scale that we had fixed beforehand, from the highest peaks of ZnO and MgO, r²SCAN's with a whole hole were 1.0 eV off on average, or 30% of the peaks' spacing, which misses our bar of 15%. That matched different peaks of MgO, so after seeing the spectra we set the scale here on ZnO alone. On it the miss is 0.5 eV (15%) with a whole hole in either functional, which is no fresh test. Half a hole does as well on the oxides, but gives no separate first peak in the hydroxide. The heights weren't checked, and we found no measured spectrum of a film like these or of a defect.", "series": "O K edges: added H atoms in amorphous In–Ga oxide (In:Ga = 1:1)", "cell": {"name": "cell 4, site 131", "atoms_with_no_defect": "In36 Ga36 O108", "side_Å": 13.31, "film's_density_g/cm³": 6.02}, "charge": "+1", "hydrogen_is": "a hydroxyl", "atoms_within_4_Å_of_the_defect_or_described_below,_by_their_numbers_in_this_cell,_xyz_in_Å": "H 180: 0.00 0.00 0.00; O 151: -0.62 -0.35 0.67; O 149: 1.25 0.52 -1.32; O 161: -1.46 -0.13 -2.21; In 9: -2.25 -1.27 -0.64; In 7: 0.90 -1.46 2.04; O 131: 2.34 -0.07 1.42; Ga 51: 2.57 0.99 -0.06; In 27: -0.30 1.71 -2.16; In 16: -1.99 1.04 1.80; O 140: -0.40 2.43 2.22; O 135: -0.43 3.23 -0.64; O 148: -0.19 -2.78 -1.86; Ga 62: 2.09 -0.53 -2.60; O 141: 1.01 -3.19 0.80; Ga 46: 0.63 3.26 0.91; O 144: -2.85 2.06 0.14; O 114: 2.54 -1.99 -1.55; O 127: 2.27 2.75 0.35; O 86: -3.47 -0.41 0.84; Ga 47: 1.34 -3.27 -0.97; O 146: -2.15 -3.16 0.26; O 130: -0.76 -2.36 2.96; O 75: -1.30 0.30 3.68", "about_this_form": ["The film doesn't go back once this defect is undone, so its changes include a lasting rearrangement."], "O": "atom 151", "is": "a hydroxyl's O", "neighbours_(and_how_many_O_each_metal_has)": "In at 2.26 Å (6 O), In at 2.28 Å (5 O), In at 2.33 Å (6 O); H at 0.980 Å", "from_the_defect_Å": 0.98, "in_the_perfect_film": "In at 2.06 Å (5 O), In at 2.08 Å (6 O), In at 2.14 Å (6 O)", "moved_from_there_Å": 0.33, "initial-state_shift_in_r²SCAN_eV": 0.88, "of_which_the_change_from_the_perfect_film_eV": 1.35, "absorption_in_the_perfect_film": {"cross-section_in_Mb_at_every_0.5_eV_from_528_eV": {"r²SCAN, whole hole": "0.00 0.00 0.00 0.00 0.01 0.05 0.13 0.29 0.50 0.79 1.10 1.03 0.65 0.46 0.53 0.72 0.81 0.76 0.72 0.69 0.73 0.77 0.71 0.61 0.50 0.44 0.41 0.35 0.32 0.32 0.30 0.26 0.26 0.26 0.29 0.36 0.42 0.39 0.36 0.37 0.39", "r²SCAN, half a hole": "0.00 0.00 0.00 0.01 0.03 0.08 0.18 0.31 0.47 0.76 1.11 1.05 0.72 0.53 0.61 0.83 0.92 0.87 0.79 0.81 0.92 0.99 0.98 0.86 0.70 0.59 0.50 0.44 0.41 0.38 0.34 0.31 0.31 0.32 0.37 0.44 0.43 0.40 0.40 0.42 0.45", "LAK, whole hole": "0.00 0.00 0.00 0.00 0.02 0.05 0.13 0.29 0.48 0.76 1.09 1.03 0.67 0.50 0.56 0.71 0.76 0.73 0.69 0.65 0.69 0.73 0.68 0.59 0.50 0.43 0.40 0.36 0.34 0.33 0.29 0.26 0.25 0.26 0.29 0.36 0.40 0.37 0.35 0.37 0.38"}, "peaks_in_eV_(and_Mb)": {"r²SCAN, whole hole": "533.2 (1.14), 536.0 (0.81), 538.4 (0.78), 546.0 (0.42)", "r²SCAN, half a hole": "533.2 (1.15), 536.0 (0.92), 538.7 (1.00), 545.7 (0.45)", "LAK, whole hole": "533.2 (1.13), 535.9 (0.76), 538.4 (0.73), 546.0 (0.40)"}, "edge_eV": {"r²SCAN, whole hole": 531.4, "r²SCAN, half a hole": 531.28, "LAK, whole hole": 531.4}, "mean_energy_eV": {"r²SCAN, whole hole": 538.2, "r²SCAN, half a hole": 538.37, "LAK, whole hole": 538.18}}, "absorption_with_the_defect": {"cross-section_in_Mb_at_every_0.5_eV_from_528_eV": {"r²SCAN, whole hole": "0.00 0.00 0.00 0.00 0.00 0.00 0.00 0.00 0.01 0.04 0.11 0.27 0.56 0.91 1.06 0.93 0.80 0.78 0.92 1.09 1.18 1.20 1.19 1.25 1.14 0.82 0.57 0.47 0.40 0.35 0.32 0.30 0.28 0.25 0.20 0.19 0.21 0.24 0.26 0.26 0.27", "r²SCAN, half a hole": "0.00 0.00 0.00 0.00 0.00 0.00 0.00 0.01 0.03 0.07 0.15 0.28 0.47 0.75 0.87 0.72 0.58 0.59 0.74 0.82 0.95 1.09 1.13 1.34 1.63 1.64 1.29 0.92 0.68 0.55 0.47 0.42 0.38 0.31 0.25 0.25 0.28 0.29 0.29 0.29 0.30", "LAK, whole hole": "0.00 0.00 0.00 0.00 0.00 0.00 0.00 0.00 0.01 0.04 0.09 0.23 0.49 0.84 1.10 1.04 0.88 0.83 0.94 1.08 1.11 1.12 1.11 1.18 1.11 0.82 0.57 0.47 0.42 0.36 0.32 0.31 0.29 0.25 0.21 0.19 0.20 0.23 0.26 0.25 0.26"}, "peaks_in_eV_(and_Mb)": {"r²SCAN, whole hole": "534.9 (1.06), 539.5 (1.25)", "r²SCAN, half a hole": "534.9 (0.87), 540.2 (1.69)", "LAK, whole hole": "535.1 (1.11), 539.6 (1.18)"}, "edge_eV": {"r²SCAN, whole hole": 533.45, "r²SCAN, half a hole": 533.41, "LAK, whole hole": 533.55}, "mean_energy_eV": {"r²SCAN, whole hole": 538.89, "r²SCAN, half a hole": 539.59, "LAK, whole hole": 538.89}}, "change_from_the_perfect_film_eV": {"edge": {"r²SCAN, whole hole": 2.05, "r²SCAN, half a hole": 2.13, "LAK, whole hole": 2.15}, "mean energy": {"r²SCAN, whole hole": 0.68, "r²SCAN, half a hole": 1.23, "LAK, whole hole": 0.71}}, "run_times": ["r²SCAN ground state, with core levels and field gradients, in VASP, 2 runs (180 to 181 atoms): 764 to 800 s each on 16 vCPUs (AMD EPYC, Intel Xeon).", "r²SCAN single point with a core hole, and its absorption at that density, in VASP, 2 runs (180 to 181 atoms): 2,650 to 3,189 s each on 16 vCPUs (AMD EPYC).", "r²SCAN single point with half a core hole, and its absorption at that density, in VASP, 2 runs (180 to 181 atoms): 2,845 to 2,901 s each on 16 vCPUs (AMD EPYC).", "LAK single point with a core hole, and its absorption at that density, in VASP, 2 runs (180 to 181 atoms): 2,449 to 3,320 s each on 16 vCPUs (AMD EPYC, Intel Xeon).", "LAK ground state, with core levels and field gradients, in VASP, 2 runs (180 to 181 atoms): 729 to 837 s each on 16 vCPUs (Intel Xeon)."]}